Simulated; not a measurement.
{"formula": "Mg(OH)2", "space_group": "P-3m1", "property": "relaxed structure and ground state", "method": {"name": "PBEsol", "program": "VASP 6.6.1", "in_general": "The crystal is relaxed with density functional theory in VASP, a plane-wave PAW code, using PBEsol, a GGA functional, with spin. DFT starts from a learned potential's guess (PET-MAD or PET-OMat) where that lies near the starting structure, and from the starting structure too where the guess goes far. A few collinear magnetic orders are tried wherever a moment survives, and the relaxation keeps the starting symmetry unless such an order lowers it. All this is at 0 K, for perfectly ordered crystals, without zero-point energy, spin–orbit coupling, a Hubbard U or long-range dispersion forces. VASP gives the energies, forces and stresses, and our own optimiser moves the atoms and the cell, with the stress corrected for the finite cutoff."}, "structure": {"cell": {"a": 3.151, "c": 4.58}, "sites": [["Mg", "1a", 0, 0, 0], ["O", "2d", "1/3", "2/3", 0.2268], ["H", "2d", "1/3", "2/3", 0.4396]], "relaxed_in": "PBEsol", "starting_structure": "a measured one from the Crystallography Open Database", "before_relaxation": {"space_group": "P-3m1", "cell": {"a": 3.142, "c": 4.766}, "sites": [["Mg", "1a", 0, 0, 0], ["O", "2d", "1/3", "2/3", 0.2216], ["H", "2d", "1/3", "2/3", 0.4303]]}}, "values": {"volume_Å3_per_atom": 7.88, "density_g_per_cm3": 2.46, "formation_energy_eV_per_atom": -1.797, "band_gap_eV": 4.37, "least_direct_gap_eV": 4.37, "magnetic_order": "none"}, "measured": ["Measured at an unlisted temperature: a = 3.142 Å and c = 4.766 Å (Neues Jahrbuch für Mineralogie. Monatshefte, page 137, 1967; COD 1000054). The relaxed volume is 3.4% smaller. In the measured cell, the relaxed fractional coordinates put every atom within 0.05 Å of its measured place."], "notes_on_the_results": {"notes": ["Relaxed Mg(OH)₂: space group P-3m1, 5 atoms in the primitive cell, 7.88 Å³ per atom, 2.46 g/cm³", "Neighbours: Mg has 6 O at 2.10 Å [MgO₆ octahedron, angles 82 to 98°]. O has 1 H at 0.97 Å and 3 Mg at 2.10 Å. H has 1 O at 0.97 Å, and faces 3 O at 2.38 Å (O–H···O 130°). The shortest Mg–Mg distance is 3.15 Å.", "The strongest bonds, judged by their lengths, form layers, and the shortest contact between those is H–H at 1.90 Å. Between atoms other than H it is O–O at 3.09 Å.", "Formation energy: −1.797 eV per atom, from hcp Mg (space group P6_3/mmc), O₂ molecules and H₂ molecules.", "Magnetism: no moments survive from a start with parallel spins.", "Band gap (PBEsol): 4.37 eV, direct, at Γ."]}, "run_times": {"this_calculation": ["VASP, PBEsol single point (5 atoms, 144 k-points, spin-polarised, light settings): 8 s on 16 vCPUs (AMD EPYC).", "The learned potential PET-OMat, finite-difference Hessian to precondition DFT's relaxation, 2 runs (5 atoms): 9 to 10 s each on 4 vCPUs (AMD EPYC).", "VASP, PBEsol relaxation, 2 runs (5 atoms): 19 s (700 k-points, 3 steps) and 29 s (144 k-points, 5 steps) on 16 vCPUs (AMD EPYC).", "VASP, PBEsol single point with band energies (5 atoms, 245 k-points, bands at 196 k-points): 10 s on 16 vCPUs (AMD EPYC).", "Together these used 19 vCPU-minutes."]}}